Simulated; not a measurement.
{"material": "amorphous SiO₂/largely crystalline HfO₂ with an oxide layer of 75% Nb and 25% Mo", "family": "dipole layers between amorphous silica and largely crystalline hafnia", "design": {"dopant": "Mo", "codopant": "Nb", "share": 75}, "added_cations_1e14_per_cm2": {"Mo": 1.81, "Nb": 5.44}, "method": "Learned potentials made this structure. NEP89 quenched the two films, and PET-MAD relaxed them, and then, with every mass set to 25 u, melted the middle of the stack at 5000 K, held it at 3200 K for 4.5 ps, cooled it to 1400 K in 9 ps and then to 100 K, and relaxed it. r²SCAN at 500 eV (PAW, Γ point, dipole correction) then relaxed it for up to 12 steps, towards 0.12 eV/Å. Atoms tagged 0 stayed where the potentials put them, and those tagged 2 moved as one body. The undoped stacks' and crystalline oxides' values were calculated beforehand in the DFT code, with the same PAW files. A threshold shift is the vacuum step of a blank, which is the same stack with a layer of HfO₂, less this stack's.", "check_against_measurements": "This method missed its check: for six elements, differences between mean shifts were 0.32 V off, where 0.25 was allowed and predicting no change gives 0.44. That supports a large change's direction, and not its size. The other quantities are unchecked. No measured shift was compared for Mo. No measured shift was compared for Nb.", "limits": "There is no silicon channel, gate metal or fixed charge, and the layer was put at the interface by hand. The potentials have no explicit long-range electrostatics. PET-MAD's energies favour large dipoles more than r²SCAN's do, so it probably exaggerates differences between layers. The slab's free faces can set its gap. The melt's height is fixed by an assumed volume for each oxide, which the added thickness mostly repeats.", "note": "This is one small glass. Its step scatters from glass to glass by 0.6 to 1.2 V, depending on the layer, so only the mean of many is a prediction. A state's shares are as the DFT code divides it among the atoms, and another division would give other shares.", "zero_of_the_shifts": "The blank only adds HfO₂ to HfO₂, which should shift nothing, yet its vacuum step lies 0.26 ± 0.05 V from that of the stack with no layer, for an unknown cause. So the zero of these shifts is unsure by about that much, and those from the blank were mostly more negative than the measured ones. This layer's mean shift is negative from the blank and positive from the stack with no layer, so the calculation doesn't show which way it moves a threshold.", "threshold_shift_of_all_cells_V": {"mean": -0.178, "standard_error": 0.065, "cells": 124, "mean_from_the_stack_with_no_layer": 0.084}, "r2SCAN": {"vacuum_step_hafnia_less_silica_eV": -0.623, "slab_gap_eV": 2.167, "highest_filled_state_shares": {"Si": 0.0, "O": 0.95, "Hf": 0.05, "Mo": 0.0, "Nb": 0.0}, "lowest_empty_state_shares": {"Si": 0.0, "O": 0.37, "Hf": 0.04, "Mo": 0.55, "Nb": 0.04}, "threshold_shift_V": -0.624, "largest_force_left_eV_per_angstrom": 0.575, "dopants": {"Mo": {"effective_coordination_number": 3.99, "oxygen_bond_angstrom": 1.788, "share_of_its_oxygens_on_Si": 0.11, "share_of_its_oxygens_on_Hf": 0.44}, "Nb": {"effective_coordination_number": 4.6, "oxygen_bond_angstrom": 1.916, "share_of_its_oxygens_on_Si": 0.19, "share_of_its_oxygens_on_Hf": 0.59}}, "Si_O_Si_bridges": 45, "oxygens_on_one_Si": 6, "O_O_bonds": 0}, "structure_from_the_learned_potentials": {"cell_angstrom": [10.5, 10.5, 30.0], "elements": "Si O O O O O O Si O Si O O Si O Si Si O O O O O O O Si O Si Si Si O Si O O Si O Si O O O Si Si O O O O O O Si Si O O O O O O Si Si O O O O O Si Si O O O O Si O Si O Si Hf O O Hf O O Hf Hf Hf O O Hf O O Hf O O O O O O Hf Hf O O Hf O O O O O O O O Hf O O Hf O O Hf Hf O O Hf O O O O O O Hf O Hf O O O Hf O O O Hf Hf Hf Hf O O O O O Hf Hf O Mo O Mo Nb O Nb Nb O O O O O O O O Nb O Nb O O O Nb O O O O O O", "tags": "11101010101011101001100101010110001111101001011000011100110100110100000121111222111222112121221211121112111222122122121122212111121221212121222211111111111111111111111111111", "positions_angstrom": [[8.216, 2.363, 10.936], [2.901, 9.527, 11.536], [4.308, 2.182, 14.649], [4.388, 4.452, 6.128], [0.258, 9.2, 11.61], [7.135, 4.186, 6.061], [3.393, 1.898, 9.61], [8.097, 5.47, 6.437], [8.043, 0.755, 10.586], [2.338, 1.19, 5.872], [5.864, 1.502, 9.868], [5.652, 2.505, 7.506], [5.834, 7.419, 9.707], [7.148, 6.415, 9.935], [0.51, 6.014, 11.743], [0.326, 8.301, 8.498], [8.18, 8.941, 11.766], [5.387, 7.601, 8.106], [7.51, 8.94, 7.039], [6.37, 0.138, 12.492], [1.705, 7.056, 11.391], [2.685, 3.723, 7.84], [7.8, 0.941, 7.63], [0.615, 3.288, 10.845], [9.202, 10.196, 5.484], [4.561, 2.169, 10.654], [0.176, 9.542, 5.815], [2.14, 4.27, 13.127], [9.549, 5.746, 5.736], [3.044, 0.165, 12.687], [9.608, 6.81, 11.799], [5.148, 8.707, 5.844], [6.307, 1.23, 8.277], [0.181, 9.492, 7.429], [1.696, 8.623, 11.001], [3.385, 5.154, 12.533], [9.553, 8.208, 9.515], [4.693, 6.542, 10.552], [7.387, 4.996, 9.146], [5.132, 10.328, 6.1], [8.234, 4.923, 14.307], [1.743, 5.409, 5.9], [5.978, 4.854, 8.342], [0.384, 4.876, 10.583], [0.517, 6.892, 7.707], [2.348, 3.74, 14.588], [4.684, 5.262, 11.597], [0.481, 6.482, 6.133], [0.49, 7.967, 5.348], [2.345, 2.781, 5.415], [3.814, 0.568, 5.555], [6.166, 8.958, 10.278], [1.63, 8.684, 9.39], [7.464, 2.701, 12.343], [2.765, 4.144, 6.27], [6.256, 7.944, 6.775], [7.796, 3.592, 9.915], [4.872, 3.75, 10.948], [8.501, 5.274, 8.012], [4.061, 1.367, 12.021], [6.557, 0.323, 5.437], [7.849, 10.387, 6.368], [7.096, 9.996, 11.212], [9.709, 5.663, 18.97], [1.267, 0.123, 5.243], [0.933, 2.56, 9.453], [5.297, 0.058, 7.726], [2.272, 2.344, 8.586], [1.971, 1.234, 7.456], [5.749, 4.013, 6.952], [7.004, 6.656, 6.157], [9.467, 8.28, 11.138], [10.032, 2.192, 24.322], [4.498, 2.109, 19.246], [1.928, 3.858, 21.117], [0.665, 5.736, 20.516], [7.152, 0.477, 21.066], [3.635, 3.941, 24.748], [2.192, 7.439, 23.227], [4.783, 5.689, 24.315], [3.091, 3.884, 19.35], [9.763, 2.58, 11.385], [4.827, 7.436, 20.367], [10.031, 5.691, 24.33], [6.032, 5.69, 22.73], [6.074, 0.439, 24.696], [0.546, 2.143, 20.632], [2.015, 5.488, 19.129], [8.883, 7.442, 24.757], [8.762, 3.512, 17.1], [8.886, 0.448, 24.757], [0.483, 10.23, 16.174], [8.884, 3.94, 24.752], [4.781, 9.186, 24.32], [0.727, 9.127, 20.638], [0.782, 9.184, 22.745], [7.205, 3.932, 21.053], [8.522, 3.973, 19.117], [6.116, 8.453, 16.82], [0.826, 3.943, 24.695], [7.435, 9.147, 19.242], [3.522, 3.847, 17.304], [9.936, 3.837, 20.613], [3.31, 9.188, 22.933], [9.916, 7.557, 20.565], [4.601, 0.354, 21.028], [4.538, 9.686, 16.823], [8.562, 2.192, 22.933], [0.826, 0.441, 24.695], [7.448, 7.441, 23.223], [3.573, 0.971, 16.947], [3.634, 7.439, 24.747], [10.033, 9.19, 24.332], [5.912, 5.821, 20.651], [8.561, 9.193, 22.946], [3.306, 5.69, 22.932], [8.494, 0.392, 19.426], [0.789, 2.19, 22.739], [4.7, 4.23, 20.48], [8.38, 0.259, 17.155], [0.78, 5.694, 22.743], [3.313, 2.188, 22.938], [6.075, 3.946, 24.695], [5.976, 2.274, 20.635], [3.635, 0.437, 24.751], [5.861, 9.106, 20.569], [1.163, 2.364, 16.568], [4.004, 10.133, 13.885], [10.209, 9.448, 18.734], [7.449, 0.442, 23.229], [1.835, 7.462, 21.14], [8.56, 5.692, 22.942], [6.074, 7.436, 24.691], [8.484, 7.293, 19.174], [7.446, 3.942, 23.223], [9.756, 1.886, 16.819], [4.781, 2.189, 24.328], [0.734, 7.383, 17.324], [6.035, 2.196, 22.745], [7.351, 2.146, 19.18], [0.825, 7.442, 24.705], [6.035, 9.185, 22.738], [2.197, 3.939, 23.222], [2.198, 0.438, 23.224], [7.174, 5.667, 19.05], [1.161, 8.98, 17.461], [2.797, 8.795, 16.598], [6.72, 6.001, 14.255], [8.24, 3.009, 14.064], [6.849, 2.31, 14.878], [3.401, 0.585, 19.602], [2.934, 2.631, 16.114], [2.148, 9.461, 19.048], [5.675, 5.538, 15.474], [6.012, 10.475, 15.514], [2.043, 2.074, 19.232], [8.662, 7.873, 17.127], [5.947, 5.603, 12.608], [2.002, 0.413, 21.094], [7.284, 7.422, 21.081], [7.767, 9.138, 16.212], [9.636, 1.985, 14.654], [0.208, 9.887, 14.257], [4.76, 9.827, 18.79], [0.829, 8.306, 14.198], [7.164, 7.651, 14.506], [5.477, 0.92, 14.044], [9.916, 0.374, 20.886], [0.828, 5.25, 13.123], [1.592, 0.513, 13.31], [9.882, 1.92, 18.848], [8.837, 9.676, 14.589], [1.794, 3.147, 11.959]]}, "structure_after_r2SCAN": {"cell_angstrom": [10.5, 10.5, 30.0], "elements": "Si O O O O O O Si O Si O O Si O Si Si O O O O O O O Si O Si Si Si O Si O O Si O Si O O O Si Si O O O O O O Si Si O O O O O O Si Si O O O O O Si Si O O O O Si O Si O Si Hf O O Hf O O Hf Hf Hf O O Hf O O Hf O O O O O O Hf Hf O O Hf O O O O O O O O Hf O O Hf O O Hf Hf O O Hf O O O O O O Hf O Hf O O O Hf O O O Hf Hf Hf Hf O O O O O Hf Hf O Mo O Mo Nb O Nb Nb O O O O O O O O Nb O Nb O O O Nb O O O O O O", "tags": "11101010101011101001100101010110001111101001011000011100110100110100000121111222111222112121221211121112111222122122121122212111121221212121222211111111111111111111111111111", "positions_angstrom": [[8.308, 2.452, 11.157], [3.114, 9.414, 11.398], [4.837, 2.399, 14.143], [4.388, 4.452, 6.128], [0.428, 9.181, 11.618], [7.135, 4.186, 6.061], [3.476, 1.891, 9.487], [8.097, 5.47, 6.437], [8.129, 0.872, 10.646], [2.338, 1.19, 5.872], [5.938, 1.501, 9.845], [5.652, 2.505, 7.506], [5.901, 7.468, 9.696], [7.207, 6.462, 9.888], [0.638, 6.02, 11.755], [0.326, 8.301, 8.498], [8.306, 9.009, 11.742], [5.387, 7.601, 8.106], [7.51, 8.94, 7.039], [6.483, 0.185, 12.456], [1.823, 7.016, 11.278], [2.685, 3.723, 7.84], [7.8, 0.941, 7.63], [0.709, 3.319, 10.867], [9.202, 10.196, 5.484], [4.612, 2.18, 10.557], [0.176, 9.542, 5.815], [2.344, 4.294, 13.086], [9.549, 5.746, 5.736], [3.321, 0.081, 12.521], [9.751, 6.849, 11.875], [5.148, 8.707, 5.844], [6.307, 1.23, 8.277], [0.181, 9.492, 7.429], [1.844, 8.581, 10.92], [3.577, 5.204, 12.53], [9.61, 8.212, 9.559], [4.782, 6.586, 10.553], [7.401, 4.996, 9.178], [5.132, 10.328, 6.1], [8.477, 4.718, 14.369], [1.743, 5.409, 5.9], [5.978, 4.854, 8.342], [0.439, 4.896, 10.598], [0.517, 6.892, 7.707], [2.61, 3.677, 14.511], [4.826, 5.254, 11.534], [0.481, 6.482, 6.133], [0.49, 7.967, 5.348], [2.345, 2.781, 5.415], [3.814, 0.568, 5.555], [6.295, 9.005, 10.242], [1.669, 8.685, 9.326], [7.741, 2.653, 12.676], [2.765, 4.144, 6.27], [6.256, 7.944, 6.775], [7.813, 3.686, 10.114], [4.894, 3.762, 10.83], [8.501, 5.274, 8.012], [4.133, 1.319, 11.831], [6.557, 0.323, 5.437], [7.849, 10.387, 6.368], [7.22, 10.061, 11.184], [10.357, 5.227, 18.613], [1.267, 0.123, 5.243], [0.967, 2.56, 9.476], [5.297, 0.058, 7.726], [2.272, 2.344, 8.586], [1.971, 1.234, 7.456], [5.749, 4.013, 6.952], [7.004, 6.656, 6.157], [9.584, 8.298, 11.181], [10.644, 1.723, 24.031], [5.103, 1.599, 18.998], [2.516, 3.384, 20.823], [1.284, 5.261, 20.222], [7.742, 0.047, 20.738], [4.246, 3.472, 24.457], [2.804, 6.97, 22.936], [5.395, 5.22, 24.023], [3.706, 3.408, 19.09], [9.89, 2.626, 11.441], [5.451, 6.977, 20.025], [10.642, 5.222, 24.039], [6.644, 5.221, 22.438], [6.686, -0.03, 24.405], [1.134, 1.673, 20.342], [2.646, 5.02, 18.854], [9.495, 6.973, 24.466], [9.333, 2.993, 16.602], [9.498, -0.021, 24.465], [0.962, 9.8, 15.963], [9.496, 3.471, 24.461], [5.393, 8.718, 24.029], [1.312, 8.614, 20.36], [1.394, 8.716, 22.454], [7.838, 3.504, 20.747], [9.14, 3.571, 18.742], [6.635, 7.988, 16.599], [1.437, 3.474, 24.404], [8.016, 8.694, 18.947], [4.133, 3.43, 17.067], [10.522, 3.371, 20.246], [3.922, 8.719, 22.642], [10.509, 7.021, 20.369], [5.172, -0.167, 20.846], [5.178, 9.306, 16.541], [9.173, 1.723, 22.642], [1.438, -0.028, 24.404], [8.059, 6.972, 22.932], [4.517, 0.723, 16.047], [4.246, 6.97, 24.456], [10.645, 8.722, 24.041], [6.56, 5.377, 20.344], [9.172, 8.724, 22.654], [3.918, 5.221, 22.64], [9.067, -0.054, 19.104], [1.401, 1.721, 22.448], [5.346, 3.774, 20.161], [8.976, -0.226, 16.906], [1.392, 5.225, 22.452], [3.925, 1.719, 22.647], [6.687, 3.477, 24.404], [6.623, 1.863, 20.336], [4.247, -0.032, 24.46], [6.469, 8.629, 20.294], [1.86, 1.79, 16.259], [4.269, 10.064, 13.722], [10.733, 8.726, 18.474], [8.06, -0.027, 22.937], [2.457, 6.996, 20.824], [9.171, 5.224, 22.651], [6.686, 6.967, 24.4], [9.164, 6.895, 18.861], [8.057, 3.474, 22.932], [10.449, 1.313, 16.514], [5.393, 1.72, 24.036], [1.401, 6.903, 16.875], [6.647, 1.727, 22.453], [7.981, 1.744, 18.857], [1.436, 6.973, 24.414], [6.647, 8.716, 22.447], [2.808, 3.47, 22.931], [2.81, -0.031, 22.933], [7.829, 5.223, 18.729], [1.731, 8.51, 17.142], [3.386, 8.498, 16.344], [7.013, 5.77, 14.06], [8.572, 2.742, 14.494], [7.148, 1.983, 15.191], [3.984, 0.098, 19.458], [3.522, 2.422, 15.716], [2.673, 9.082, 18.756], [5.877, 5.476, 15.26], [6.65, 9.99, 15.214], [2.66, 1.582, 18.976], [9.179, 7.387, 16.777], [6.204, 5.441, 12.419], [2.565, -0.063, 20.846], [7.893, 6.976, 20.782], [8.282, 8.696, 15.914], [9.967, 1.496, 14.49], [0.688, 9.584, 13.972], [5.3, 9.459, 18.499], [1.601, 8.14, 13.866], [7.53, 7.414, 14.219], [5.753, 0.769, 14.126], [10.514, -0.101, 20.536], [1.03, 5.27, 13.121], [1.883, 0.456, 13.158], [10.508, 1.445, 18.519], [9.389, 9.142, 14.333], [1.961, 3.204, 11.898]]}, "run_times": ["melt and quench of 2 cells with the learned potential PET-MAD, 64 runs (173 atoms): 2,499 to 8,274 s each on 4 vCPUs (AMD EPYC, Intel Xeon).", "r²SCAN relaxation, 127 runs (173 atoms): 129 to 1,338 s each on 16 vCPUs (AMD EPYC, Intel Xeon).", "HSE06 single point, 4 runs (173 atoms): 445 to 1,099 s each on 16 vCPUs (AMD EPYC, Intel Xeon)."]}